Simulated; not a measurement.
{"formula": "Dy6SbO12", "space_group": "R-3", "property": "band gap", "method": {"name": "HSE06, without phonons or spin–orbit coupling", "program": "our DFT code", "known_error": "In our tests HSE06 and r²SCAN disagreed on which magnets are half-metals, as on Co₂MnSi and Co₂FeSi, and we have no test of one spin's gap against measurement."}, "notes": ["HSE06 exaggerates a metal's splitting of the spins, and can make a half-metal of one that really has no such gap, or no moments.", "The calculation keeps the crystal's symmetry, so it could miss a gap that needs orbitals or charges to order, or atoms to pair.", "The remaining notes are on the crystal's structure and ground state.", "Dy is calculated as trivalent, with its 4f electrons held in the core, so their moment and levels are left out. Its PAW file is pslibrary's, regenerated with an added f projector that was set by agreement with VASP.", "r²SCAN can give a metal moments that are too large, or that the real one lacks, and can choose the wrong order."], "caution": "The crystal's structure or ground state is in some doubt; see the notes after the results.", "structure": {"cell": {"a": 9.788, "c": 9.276}, "sites": [["Dy", "18f", 0.0488, 0.2596, 0.6495], ["Sb", "3a", 0, 0, 0], ["O", "18f", 0.0366, 0.2233, 0.4008], ["O", "18f", 0.0418, 0.193, 0.8896]], "relaxed_in": "r²SCAN", "starting_structure": "a calculated one from the Alexandria database"}, "values": {"band_gap_eV": 0.0, "gap_of_one_spin_eV": 5.73, "sizes_of_the_largest_moments_within_atomic_spheres_μB": {"O": 0.17}}, "ground_state": {"method": "r²SCAN", "program": "our DFT code", "energy_above_hull_meV_per_atom": 22, "band_gap_eV": 0.0, "magnetic_order_without_4f_moments": "ferromagnetic"}, "notes_on_the_results": {"notes": ["It is a half-metal in HSE06: the majority spin has a gap of 5.73 eV, with the Fermi level about 0.7 eV above the gap's lower edge.", "In r²SCAN it is a half-metal too.", "The remaining notes are on the crystal's structure and ground state.", "The ground state's Fermi level lies about 0.1 eV below a gap of about 4.2 eV, with 1 hole between them for every 19 atoms. The crystal's carriers and moments are those of holes in its anions' p bands. A functional without exact exchange spreads such holes too far, and so can a hybrid on the same symmetric structure. A real crystal would probably trap them, on single anions or in bonds between two, and not be a magnetic metal."]}, "run_times": {"this_property": ["Our DFT code, HSE06 single point with band energies (19 atoms, 81 k-points, bands at 11 k-points, spin-polarised): 33 min on 16 vCPUs (Intel Xeon)."]}}